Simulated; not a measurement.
{"formula": "Ga2Te3", "space_group": "I4_1md", "property": "Pockels effect", "method": {"name": "r²SCAN perturbation theory for χ⁽²⁾, the Raman tensors and the Born charges, and r²SCAN+rVV10 finite displacements for the vibrations at Γ, in a clamped cell at 0 K and at low optical frequency", "program": "The DFT code, with our own scripts for combining those by Veithen, Gonze and Ghosez's formula", "known_error": "In our tests on three crystals whose gaps in r²SCAN are under 1.5 eV, CdSe's r was 0.9 times the measured one, GaAs's 1.4 times, and CuCl's had the wrong sign."}, "notes": ["r is in Voigt's notation, with x, y and z along a, b and c. Symmetry gives the entries that aren't listed, and all change sign in the inverted crystal.", "Each largest value is over all polarisations of the light and directions of the field. The field's sense, which isn't given, is the one that makes r positive, and its parts' signs follow that.", "A field E changes the refractive index n by −n³rE/2.", "The values leave out spin–orbit coupling.", "The remaining notes are on the crystal's structure and ground state.", "The gap in r²SCAN+rVV10 is typically 20 to 30% too narrow, by our tests.", "With spin–orbit coupling a gap in r²SCAN+rVV10 is usually too narrow, so it needn't be nearer the real one than the gap without."], "values": {"largest_r_pm_per_V": 1.05, "largest_n3r_pm_per_V": 18.7, "largest_n3r_over_the_permittivity_along_the_field_pm_per_V": 2.21, "of_the_largest_r": {"light_polarised": "along c", "field": "along c", "electrons_part_pm_per_V": 0.9, "ions_part_pm_per_V": 0.15, "clamped_permittivity_along_the_field": 8.45, "vibrations_that_give_most": [{"frequency_cm-1": 93, "part_pm_per_V": 0.54, "kinetic_energy": "73% on Te and 27% on Ga"}, {"frequency_cm-1": 132, "part_pm_per_V": -0.41, "kinetic_energy": "95% on Te"}, {"frequency_cm-1": 188, "part_pm_per_V": 0.16, "kinetic_energy": "60% on Ga and 40% on Te"}]}, "r_pm_per_V": {"r33": -1.05, "r13": 0.67, "r51": -0.11}, "electrons_parts_pm_per_V": {"r33": -0.9, "r13": 0.55, "r51": 0.6}, "ions_parts_pm_per_V": {"r33": -0.15, "r13": 0.12, "r51": -0.72}, "refractive_indices_for_light_polarised": {"across c": 2.727, "along c": 2.612}}, "structure": {"cell": {"a": 7.691, "c": 11.708}, "sites": [["Ga", "8b", 0, 0.2319, 0], ["Te", "4a", 0, 0, 0.6173], ["Te", "8b", 0, 0.2449, 0.2236]], "relaxed_in": "r²SCAN+rVV10", "starting_structure": "a calculated one from the Alexandria database"}, "ground_state": {"method": "r²SCAN+rVV10", "program": "dft", "energy_above_hull_meV_per_atom": 32, "magnetic_order": "none"}, "notes_on_the_results": {"notes": ["The electrons' response keeps r²SCAN's own gap, which is about 1.4 eV on its k-mesh, though a mesh can miss the band edges. The cell is clamped, as above its acoustic resonances, so the part that a piezoelectric strain adds is left out.", "The product n³r is largest for about the same light and field as r.", "The ratio of n³r to the clamped permittivity along the field is largest for about the same light and field as r.", "The remaining notes are on the crystal's structure and ground state.", "The crystal lies 32 meV per atom above another structure of this formula, one from the Materials Project in space group Cc."]}, "run_times": {"this_property": ["r²SCAN DFPT Raman tensors and χ⁽²⁾ with their ground state (10 atoms, 3×3×3 k-mesh, 7×7×7 k-mesh for the density and further k-points of its own for the field's response): 10 min on 16 vCPUs (Intel Xeon).", "r²SCAN+rVV10 finite-difference Γ-point phonons with their ground state (10 atoms, 75 k-points): 55 s on 16 vCPUs (AMD EPYC).", "r²SCAN DFPT permittivity and Born charges with their ground state (10 atoms, 75 k-points, 6×6×6 k-mesh for the density and further k-points of its own for the field's response): 45 s on 16 vCPUs (AMD EPYC).", "Together these used 3.1 vCPU-hours."]}}